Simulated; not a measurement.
{"formula": "ZnWO4", "space_group": "P2/c", "property": "sound speeds, the Debye temperature, and rough estimates of the thermal conductivity", "method": {"name": "Christoffel's equation for sound, starting from the crystal as relaxed in RPBE", "program": "dft", "run_in": "RPBE", "by_quantity": ["Debye temperature, longitudinal speed of sound, transverse speed of sound: RPBE, from the elastic constants"], "in_general": "The elastic constants, from strained cells in the ground state's own method, give the speeds and the Debye temperature. Cahill's model gives the conductivity of a glass, and Slack's formula a rough one for the crystal, with no scattering calculated and the anharmonicity guessed from Poisson's ratio. In our test on 51 measured crystals, with r²SCAN's elastic constants, Slack's was typically off by a factor of 2.6, either way. The ground state's own program gives the stresses. Our own scripts fit the elastic constants to them, and apply the published formulas.", "caveats": ["RPBE has no long-range dispersion forces, so any speed that rests on contacts between neutral layers, chains or molecules is unsure."]}, "notes": ["RPBE has no long-range dispersion forces, so any speed that rests on contacts between neutral layers, chains or molecules is unsure."], "caution": "Some of these results are doubtful; see the notes after them.", "values": {"longitudinal_sound_speed_of_a_polycrystal_in_km/s": 2.92, "shear_sound_speed_of_a_polycrystal_in_km/s": 1.71, "Debye_mean_of_the_sound_speeds_in_km/s": 1.11, "highest_sound_speed_in_any_direction_in_km/s": 5.79, "lowest_sound_speed_in_any_direction_in_km/s": 0.56, "acoustic_impedance_of_a_polycrystal_in_MRayl": 17.0, "Debye_temperature_from_the_elastic_constants_in_K": 134, "least_lattice_thermal_conductivity_at_300_K_by_Cahill's_model_in_W/(m_K)": 0.56, "lattice_thermal_conductivity_at_300_K_by_Slack's_formula_in_W/(m_K)": 0.3}, "structure": {"cell": {"a": 4.92, "b": 7.512, "c": 4.86, "beta": 95.91}, "sites": [["Zn", "2e", 0, 0.2988, 0.25], ["W", "2f", 0.5, 0.653, 0.25], ["O", "4g", 0.2629, 0.2017, 0.5572], ["O", "4g", 0.2821, 0.421, 0.0351]], "relaxed_in": "RPBE", "starting_structure": "a measured one from the Crystallography Open Database"}, "notes_on_the_results": {"notes": ["Sound, from the elastic constants by the DFT code's RPBE: in a polycrystal 2.92 km/s lengthwise and 1.71 in shear, from a bulk modulus of 26.9 GPa, a shear modulus of 17.0 GPa and a density of 5.82 g/cm³. Its acoustic impedance is 17.0 MRayl.", "The three waves' speeds in km/s are 4.86, 2.97 and 0.65 along a; 0.98, 0.95 and 0.56 along b; 5.39, 3.00 and 0.89 along c. Over all directions they range from 0.56 to 5.79.", "Debye temperature: 134 K, from a mean speed of 1.11 km/s, which is over the single crystal's directions and weights the slowest waves most.", "Cahill's model gives 0.56 W/(m K) at 300 K for the conductivity that its lattice would have as a glass, which is roughly the least that it could have.", "Slack's formula gives 0.3 W/(m K) at 300 K, for 12 atoms in the primitive cell and a Grüneisen parameter of 1.45, which is only guessed from Poisson's ratio, 0.24. No scattering of phonons was calculated. That is under the value for a glass, so one of the two estimates has failed here."]}, "run_times": {"this_calculation": ["RPBE relaxation in a fixed cell for the elastic constants, 5 runs (12 atoms, 100 k-points): from 6 s (1 step) to 2.5 min (7 steps) on 4 vCPUs (Intel Xeon), summing to 4.1 min.", "RPBE relaxation in a fixed cell for the elastic constants, 4 runs (12 atoms, 100 k-points): from 16 s (7 steps) to 19 s (8 steps) on 16 vCPUs (Intel Xeon), summing to 71 s.", "Together these used 35 vCPU-minutes."]}}